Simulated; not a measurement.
{"formula": "Ag6ScF12", "space_group": "R-3", "property": "orbital make-up of the electronic states", "method": {"name": "r²SCAN, with Löwdin's projections of the states", "program": "our DFT code", "known_error": "In our tests on 61 crystals, our DFT code and VASP agreed within 0.05 eV on a centre and 1 point on a share nine times in ten, but another choice of orbitals often changes a share by 10 to 60% of itself, and typically moves a centre by 0.1 eV, or by 0.3 for an early metal's d and 0.7 for a metal's p."}, "notes": ["Our DFT code projects the states on free atoms' orbitals, made orthogonal by Löwdin's method, and our own script averages over energy, so counts and shares are approximate.", "A shell's centre is the mean energy of the middle 80% of its filled states, over all its element's atoms, and its marks are the means around their 10% and 90% points. Its count includes its share of the bonds, so a formally empty shell has one too.", "What a shell has below the lowest energy that is counted, as in the 2s bands of N, O and F, is left out, so its count can be short.", "Energies are from the Fermi level, and states are counted down to −12 eV. A shell may have gaps between its marks, so its centre is a mean and needn't be a level. Weight in a distant band can pull a mark far out, and the centre too.", "Densities of states are of both spins, and are converged to about 5%, except beside narrow peaks and in dips. Those at the Fermi level are averaged over about 0.1 eV, so beside a steep edge they take in its tail.", "The rest of the states lies in shells that aren't named, such as most elements' outer s, or in no orbital, as between the atoms. Most metals' empty p shells aren't projected on, so their neighbours' counts and shares take in part of that weight.", "The d shell of Sc is wide enough to take in part of the neighbours' states, so its weight in the filled states and at the Fermi level can be too high.", "The remaining notes are on the crystal's structure and ground state.", "Without a U, r²SCAN can turn an insulating oxide or halide with moments into a metal.", "r²SCAN can give a metal moments that are too large, or that the real one lacks, and can choose the wrong order."], "caution": "The crystal's structure or ground state is in some doubt; see the notes after the results.", "values": {"filled_shells": {"Ag 4d": {"electrons_per_atom": 9.6, "centre_eV": -2.03, "lower_mark_eV": -4.6, "upper_mark_eV": -0.9}, "Sc 3d": {"electrons_per_atom": 1.0, "centre_eV": -4.65, "lower_mark_eV": -5.4, "upper_mark_eV": -2.4}, "F 2p": {"electrons_per_atom": 5.7, "centre_eV": -4.15, "lower_mark_eV": -5.4, "upper_mark_eV": -1.8}}, "states_at_the_fermi_level_per_eV_per_atom": 0.35, "mean_states_per_eV_per_atom_in_ranges_from_the_fermi_level": {"−1.5 to 0 eV": 0.75, "−0.3 to 0 eV": 0.37, "0 to 0.3 eV": 0.43, "0 to 1.5 eV": 0.11}, "shares_at_the_fermi_level_percent": {"Ag 4d": 68, "F 2p": 30, "the rest": 2}, "states_at_the_fermi_level_per_eV_per_atom_of_its_element": {"Ag 4d": 0.74, "Sc 3d": 0.023, "F 2p": 0.16}}, "structure": {"cell": {"a": 10.192, "c": 9.331}, "sites": [["Ag", "18f", 0.0454, 0.2522, 0.6517], ["Sc", "3a", 0, 0, 0], ["F", "18f", 0.0155, 0.2337, 0.4031], ["F", "18f", 0.0426, 0.1829, 0.8819]], "relaxed_in": "r²SCAN", "starting_structure": "a calculated one from the Alexandria database"}, "ground_state": {"method": "r²SCAN", "program": "our DFT code", "energy_above_hull_meV_per_atom": 9, "magnetic_order": "ferromagnetic", "kind_of_order_is_decided_in_this_method": false}, "notes_on_the_results": {"notes": ["Within 1.5 eV of the Fermi level the density of states, per eV and atom and averaged over about 0.1 eV, is highest (1.80) at the lower end of that range. Within 1.5 eV of the Fermi level it is lowest (0.000) at +1.35 eV.", "The remaining notes are on the crystal's structure and ground state.", "The magnetic order is undecided, since the lowest states are too close to rank with confidence."]}, "run_times": {"this_property": ["Our DFT code, r²SCAN single point with density of states (19 atoms, 6×6×6 k-mesh, 10×10×10 k-mesh for the density of states, spin-polarised): 73 s on 16 vCPUs (AMD EPYC)."]}}